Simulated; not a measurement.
{"formula": "InB3O6", "space_group": "C2", "property": "effective masses", "method": {"name": "r²SCAN without spin–orbit coupling or phonons, as the bare bands' conductivity masses, averaged over each edge's carriers at 300 K", "program": "The DFT code and BoltzTraP2 26.3.1", "known_error": "We have no test on bands as narrow as its holes', whose masses depend strongly on the functional, and whose real carriers often hop as small polarons, while in our tests the electrons' masses of 12 semiconductors were 8% off HSE06's."}, "notes": ["A carrier's mass is the harmonic mean over directions.", "The distance to the next band is the least at one k-point, among the states within 0.1 eV of the edge.", "Coordinates of k are in the reciprocal axes of the conventional cell.", "The remaining notes are on the crystal's structure and ground state.", "The gap in r²SCAN is typically 20 to 30% too narrow, by our tests."], "values": {"electron_mass_mₑ": 0.62, "electron_masses_by_direction_mₑ": {"at 10° from c": 0.56, "at 10° from the normal to the bc plane": 0.64, "along b": 0.68}, "electron_density_of_states_mass_mₑ": 0.61, "effective_density_of_conduction_states_at_300_K_per_cm3": 1.2e+19, "conduction_bottom_at": "Γ", "distance_to_the_next_conduction_band_eV": 3.38, "hole_mass_mₑ": 3.1, "hole_masses_by_direction_mₑ": {"along c": 2.0, "along b": 4.1, "normal to the bc plane": 4.9}, "hole_density_of_states_mass_mₑ": 3.1, "effective_density_of_valence_states_at_300_K_per_cm3": 1.4e+20, "valence_top_at": "zone-boundary point k = (1, 0, 0)", "distance_to_the_next_valence_band_eV": 0.14}, "structure": {"cell": {"a": 6.169, "b": 5.973, "c": 6.522, "beta": 93.1}, "sites": [["In", "2a", 0, 0, 0], ["B", "2b", 0, 0.9042, 0.5], ["B", "4c", 0.2184, 0.2054, 0.7054], ["O", "4c", 0.0514, 0.0472, 0.6829], ["O", "4c", 0.1851, 0.7701, 0.4622], ["O", "4c", 0.2475, 0.7648, 0.0918]], "relaxed_in": "r²SCAN", "starting_structure": "a calculated one, made by putting other elements into a structure from the Materials Project or the Crystallography Open Database and relaxing it with the learned potential PET-OMat"}, "ground_state": {"method": "r²SCAN", "program": "dft", "energy_above_hull_meV_per_atom": 43, "magnetic_order": "none"}, "run_times": {"this_property": ["r²SCAN single point with band energies, 2 runs (10 atoms, 72 k-points): 16 s (bands at 148 k-points) and 17 s (bands at 141 k-points) on 4 vCPUs (AMD EPYC).", "r²SCAN single point with band energies, 3 runs (10 atoms, 72 k-points): from 8 s (bands at 294 k-points) to 9 s (bands at 320 k-points) on 16 vCPUs (AMD EPYC), summing to 25 s.", "BoltzTraP2, band interpolation and Boltzmann transport (10 atoms, 3 bands, 543 irreducible k-points): 11 s on 4 vCPUs (AMD EPYC).", "Together these used 9.6 vCPU-minutes."]}}